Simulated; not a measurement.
{"material": "amorphous SiO₂/largely crystalline HfO₂ with an oxide layer of 50% Dy and 50% Pr", "family": "dipole layers between amorphous silica and largely crystalline hafnia", "design": {"dopant": "Pr", "codopant": "Dy", "share": 50}, "added_cations_1e14_per_cm2": {"Dy": 3.63, "Pr": 3.63}, "method": "Learned potentials made this structure. NEP89 quenched the two films, and PET-MAD relaxed them, and then, with every mass set to 25 u, melted the middle of the stack at 5000 K, held it at 3200 K for 4.5 ps, cooled it to 1400 K in 9 ps and then to 100 K, and relaxed it. r²SCAN in our DFT code at 500 eV (PAW, Γ point, dipole correction) then relaxed it for up to 12 steps, towards 0.12 eV/Å. Atoms tagged 0 stayed where the potentials put them, and those tagged 2 moved as one body. The undoped stacks' and crystalline oxides' values were calculated beforehand in our DFT code, with the same PAW files. A threshold shift is the vacuum step of a blank, which is the same stack with a layer of HfO₂, less this stack's. The learned potential is poor for open 4f shells, so it melted Y in place of Dy, and only the DFT relaxation tells the two apart. There Dy is trivalent, with its 4f electrons held in the core, so their levels are left out of the gap. The learned potential is poor for open 4f shells, so it melted La in place of Pr, and only the DFT relaxation tells the two apart. There Pr is trivalent, with its 4f electrons held in the core, so their levels are left out of the gap.", "check_against_measurements": "This method missed its check: for six elements, differences between mean shifts were 0.32 V off, where 0.25 was allowed and predicting no change gives 0.44. That supports a large change's direction, and not its size. The other quantities are unchecked. Measured with Dy alone, in other stacks: about −0.25 V from a 1 nm cap, of which an unknown share reached the interface (Van Elshocht et al., Journal of Vacuum Science and Technology B 27, 209, 2009). No measured shift was compared for Pr.", "limits": "There is no silicon channel, gate metal or fixed charge, and the layer was put at the interface by hand. The potentials have no explicit long-range electrostatics. PET-MAD's energies favour large dipoles more than r²SCAN's do, so it probably exaggerates differences between layers. The slab's free faces can set its gap. The melt's height is fixed by an assumed volume for each oxide, which the added thickness mostly repeats.", "note": "This is one small glass. Its step scatters from glass to glass by 0.6 to 1.2 V, depending on the layer, so only the mean of many is a prediction. A state's shares are as our DFT code divides it among the atoms, and another division would give other shares.", "caution": "Some of these results are doubtful; see the notes after them.", "zero_of_the_shifts": "The blank only adds HfO₂ to HfO₂, which should shift nothing, yet its vacuum step lies 0.26 ± 0.05 V from that of the stack with no layer, for an unknown cause. So the zero of these shifts is unsure by about that much, and those from the blank were mostly more negative than the measured ones.", "threshold_shift_of_all_cells_V": {"mean": -0.549, "standard_error": 0.068, "cells": 128, "mean_from_the_stack_with_no_layer": -0.284}, "r2SCAN": {"vacuum_step_hafnia_less_silica_eV": -1.015, "slab_gap_eV": 4.46, "highest_filled_state_shares": {"Si": 0.0, "O": 0.96, "Hf": 0.04, "Pr": 0.0, "Dy": 0.0}, "lowest_empty_state_shares": {"Si": 0.02, "O": 0.46, "Hf": 0.48, "Pr": 0.02, "Dy": 0.02}, "threshold_shift_V": -0.902, "largest_force_left_eV_per_angstrom": 0.079, "dopants": {"Dy": {"effective_coordination_number": 4.96, "oxygen_bond_angstrom": 2.236, "share_of_its_oxygens_on_Si": 0.43, "share_of_its_oxygens_on_Hf": 0.62}, "Pr": {"effective_coordination_number": 5.72, "oxygen_bond_angstrom": 2.428, "share_of_its_oxygens_on_Si": 0.4, "share_of_its_oxygens_on_Hf": 0.6}}, "Si_O_Si_bridges": 41, "oxygens_on_one_Si": 14, "O_O_bonds": 0}, "structure_from_the_learned_potentials": {"cell_angstrom": [10.5, 10.5, 29.0], "elements": "Si Si O O Si O Si O O O O O Si O O O Si O O O O Si O O Si O O O O O Si O O O O O O Si O O Si O O O Si O O O O O O Si O Si O O O Si O Si Si O Si Si Si Si Si O Si O Si O O O O Hf O Hf O O Hf O O Hf Hf Hf O Hf Hf O Hf O O O O O O O O Hf Hf O O O Hf Hf O Hf O O O O O Hf O O Hf Hf O O O Hf O O O O O Hf O O O Hf Hf O O O O Hf Hf Hf O O O O O Pr O Dy O O O O O O Dy Dy O Dy Pr O Pr Pr O O", "tags": "11101100101010010100111100111001100011101110011100100000011110100000011022212222111112112111122221212221221222112112221111211121112221221121212111111111111111111111", "positions_angstrom": [[2.888, 7.09, 14.677], [8.283, 6.868, 14.887], [9.583, 7.699, 9.821], [8.092, 8.083, 7.639], [0.276, 2.994, 8.916], [2.885, 7.657, 13.076], [3.524, 4.917, 7.664], [3.116, 3.634, 6.72], [2.166, 0.332, 10.431], [4.098, 6.416, 5.172], [1.094, 3.861, 12.143], [0.769, 2.7, 5.743], [2.346, 7.655, 11.55], [2.774, 8.664, 6.142], [2.64, 6.227, 7.305], [7.618, 1.659, 9.647], [5.498, 5.743, 5.805], [0.604, 4.472, 9.571], [1.29, 6.825, 5.217], [4.812, 10.078, 5.736], [3.118, 8.438, 10.378], [4.753, 3.532, 9.919], [1.522, 4.131, 16.896], [4.785, 10.337, 10.547], [6.309, 0.128, 5.931], [5.06, 5.32, 7.311], [7.027, 6.71, 10.928], [3.128, 5.494, 14.795], [3.515, 4.35, 9.191], [6.863, 2.955, 7.374], [2.055, 2.389, 6.7], [5.143, 2.19, 9.06], [6.155, 8.82, 12.261], [10.346, 6.828, 7.558], [1.585, 2.335, 8.258], [8.13, 5.674, 8.652], [1.421, 7.535, 15.276], [8.07, 1.066, 11.094], [4.513, 0.325, 13.192], [6.619, 6.899, 5.749], [9.935, 7.527, 11.356], [10.466, 1.994, 10.094], [7.116, 6.826, 13.692], [3.594, 10.123, 8.172], [2.75, 7.057, 5.912], [8.181, 4.37, 11.121], [5.968, 4.584, 9.822], [6.701, 0.859, 11.991], [6.418, 1.572, 5.171], [9.166, 7.465, 5.317], [7.534, 6.382, 16.246], [3.431, 10.082, 6.565], [10.021, 4.987, 5.806], [7.791, 7.989, 6.031], [2.642, 0.963, 6.201], [6.151, 4.342, 5.197], [6.517, 0.387, 7.516], [1.024, 5.027, 11.035], [0.807, 8.396, 11.658], [3.388, 9.972, 9.797], [5.467, 10.268, 12.013], [9.66, 3.036, 7.727], [7.363, 5.292, 10.115], [9.029, 7.041, 8.478], [10.364, 6.546, 5.947], [6.956, 3.012, 5.741], [6.589, 1.735, 8.401], [8.534, 3.008, 5.344], [9.867, 3.431, 6.152], [9.708, 5.267, 18.036], [7.197, 7.592, 12.271], [7.341, 9.453, 5.478], [5.983, 7.341, 23.822], [8.375, 9.09, 21.815], [3.175, 0.34, 23.77], [8.506, 5.564, 19.685], [5.654, 2.091, 22.011], [9.792, 0.337, 22.3], [5.982, 0.341, 23.823], [3.126, 9.092, 21.813], [3.164, 5.763, 19.671], [3.555, 2.597, 14.747], [9.726, 0.406, 15.698], [3.138, 2.116, 19.652], [3.396, 4.029, 16.139], [7.126, 9.09, 23.4], [10.237, 8.924, 18.068], [8.243, 1.661, 19.597], [4.541, 7.341, 22.296], [7.016, 0.087, 20.034], [0.158, 0.375, 17.564], [4.523, 9.126, 17.97], [8.955, 8.375, 15.136], [5.654, 5.59, 22.01], [3.125, 2.092, 21.813], [0.733, 0.337, 23.826], [3.125, 5.594, 21.814], [4.481, 7.343, 20.166], [8.423, 3.842, 23.774], [0.516, 3.602, 18.523], [1.878, 5.588, 23.401], [5.982, 3.842, 23.824], [0.403, 9.089, 22.013], [9.089, 1.806, 12.122], [7.128, 5.59, 23.401], [1.878, 2.088, 23.401], [9.348, 5.666, 14.61], [7.127, 2.09, 23.401], [0.733, 3.839, 23.829], [3.173, 3.84, 23.769], [8.343, 0.057, 17.931], [4.099, 5.435, 17.852], [8.375, 2.092, 21.816], [7.829, 10.157, 16.051], [1.447, 1.607, 18.713], [3.175, 7.341, 23.772], [9.79, 7.338, 22.301], [4.542, 3.842, 22.296], [3.924, 2.576, 17.825], [9.731, 0.331, 20.122], [7.052, 2.694, 18.415], [5.485, 3.85, 18.328], [0.403, 5.588, 22.014], [0.98, 0.486, 13.024], [2.01, 3.944, 19.806], [6.954, 8.159, 18.964], [0.402, 2.089, 22.016], [5.352, 9.249, 19.699], [6.824, 5.389, 18.685], [1.701, 6.66, 18.887], [0.734, 7.338, 23.825], [1.879, 9.087, 23.4], [9.79, 3.838, 22.302], [4.039, 7.856, 15.493], [8.424, 7.341, 23.775], [8.424, 0.339, 23.773], [7.917, 3.329, 14.318], [8.63, 9.131, 19.538], [4.542, 0.342, 22.298], [0.232, 0.424, 11.192], [5.653, 9.091, 22.01], [4.29, 0.477, 20.15], [8.375, 5.593, 21.816], [9.396, 7.292, 20.128], [6.484, 0.989, 15.501], [2.716, 2.11, 12.649], [10.28, 5.964, 11.66], [0.498, 9.545, 14.639], [2.206, 6.132, 11.014], [9.624, 2.262, 17.896], [8.784, 8.063, 12.32], [1.686, 10.317, 16.319], [6.356, 8.903, 16.095], [4.515, 3.81, 20.137], [5.697, 7.178, 17.208], [0.465, 7.006, 17.277], [5.596, 3.986, 16.228], [9.314, 4.01, 12.834], [4.274, 10.166, 15.975], [9.413, 3.765, 20.133], [5.915, 2.504, 13.933], [8.15, 4.048, 16.402], [8.925, 10.208, 10.78], [4.388, 3.126, 11.445]]}, "structure_after_r2SCAN": {"cell_angstrom": [10.5, 10.5, 29.0], "elements": "Si Si O O Si O Si O O O O O Si O O O Si O O O O Si O O Si O O O O O Si O O O O O O Si O O Si O O O Si O O O O O O Si O Si O O O Si O Si Si O Si Si Si Si Si O Si O Si O O O O Hf O Hf O O Hf O O Hf Hf Hf O Hf Hf O Hf O O O O O O O O Hf Hf O O O Hf Hf O Hf O O O O O Hf O O Hf Hf O O O Hf O O O O O Hf O O O Hf Hf O O O O Hf Hf Hf O O O O O Pr O Dy O O O O O O Dy Dy O Dy Pr O Pr Pr O O", "tags": "11101100101010010100111100111001100011101110011100100000011110100000011022212222111112112111122221212221221222112112221111211121112221221121212111111111111111111111", "positions_angstrom": [[2.803, 6.98, 14.47], [8.203, 6.725, 14.758], [9.605, 7.676, 9.812], [8.092, 8.083, 7.639], [0.267, 2.978, 8.909], [2.927, 7.637, 12.922], [3.524, 4.917, 7.664], [3.116, 3.634, 6.72], [2.176, 0.305, 10.406], [4.098, 6.416, 5.172], [1.11, 3.8, 12.076], [0.769, 2.7, 5.743], [2.33, 7.614, 11.433], [2.774, 8.664, 6.142], [2.64, 6.227, 7.305], [7.613, 1.677, 9.638], [5.498, 5.743, 5.805], [0.568, 4.458, 9.543], [1.29, 6.825, 5.217], [4.812, 10.078, 5.736], [3.072, 8.391, 10.248], [4.756, 3.505, 9.904], [1.347, 3.981, 16.546], [4.809, 10.244, 10.468], [6.309, 0.128, 5.931], [5.06, 5.32, 7.311], [6.997, 6.721, 10.818], [3.032, 5.384, 14.509], [3.519, 4.335, 9.186], [6.863, 2.955, 7.374], [2.055, 2.389, 6.7], [5.13, 2.166, 9.036], [6.15, 8.785, 12.247], [10.346, 6.828, 7.558], [1.585, 2.335, 8.258], [8.13, 5.674, 8.652], [1.306, 7.392, 14.989], [8.034, 1.012, 11.058], [4.413, 0.245, 13.06], [6.619, 6.899, 5.749], [9.927, 7.465, 11.346], [10.472, 1.948, 10.063], [7.082, 6.678, 13.53], [3.594, 10.123, 8.172], [2.75, 7.057, 5.912], [8.194, 4.374, 11.085], [5.973, 4.546, 9.802], [6.661, 0.822, 11.95], [6.418, 1.572, 5.171], [9.166, 7.465, 5.317], [7.393, 6.255, 16.074], [3.431, 10.082, 6.565], [10.021, 4.987, 5.806], [7.791, 7.989, 6.031], [2.642, 0.963, 6.201], [6.151, 4.342, 5.197], [6.517, 0.387, 7.516], [1.012, 4.99, 11.005], [0.793, 8.352, 11.615], [3.383, 9.935, 9.766], [5.447, 10.211, 11.948], [9.66, 3.036, 7.727], [7.357, 5.276, 10.081], [9.029, 7.041, 8.478], [10.364, 6.546, 5.947], [6.956, 3.012, 5.741], [6.589, 1.735, 8.401], [8.534, 3.008, 5.344], [9.867, 3.431, 6.152], [9.561, 5.149, 17.718], [7.176, 7.55, 12.184], [7.341, 9.453, 5.478], [5.816, 7.219, 23.475], [8.209, 8.968, 21.468], [3.009, 0.218, 23.422], [8.355, 5.46, 19.357], [5.488, 1.969, 21.664], [9.626, 0.215, 21.953], [5.816, 0.219, 23.475], [2.959, 8.97, 21.466], [2.993, 5.653, 19.322], [3.411, 2.449, 14.529], [9.59, 0.274, 15.416], [2.975, 1.995, 19.325], [3.22, 3.916, 15.861], [6.96, 8.968, 23.052], [10.073, 8.814, 17.773], [8.083, 1.544, 19.267], [4.374, 7.219, 21.948], [6.86, -0.022, 19.72], [0.012, 0.262, 17.281], [4.445, 9.071, 17.646], [8.909, 8.198, 15.016], [5.488, 5.468, 21.663], [2.958, 1.97, 21.466], [0.567, 0.215, 23.478], [2.958, 5.472, 21.466], [4.316, 7.221, 19.806], [8.257, 3.719, 23.427], [0.36, 3.496, 18.198], [1.712, 5.466, 23.053], [5.816, 3.72, 23.477], [0.237, 8.967, 21.665], [9.09, 1.705, 12.062], [6.961, 5.468, 23.054], [1.712, 1.966, 23.053], [9.294, 5.532, 14.54], [6.961, 1.967, 23.054], [0.566, 3.716, 23.481], [3.007, 3.718, 23.421], [8.178, -0.045, 17.627], [3.943, 5.29, 17.52], [8.208, 1.97, 21.469], [7.678, 10.064, 15.757], [1.282, 1.503, 18.401], [3.008, 7.219, 23.424], [9.624, 7.216, 21.954], [4.375, 3.719, 21.949], [3.766, 2.444, 17.5], [9.583, 0.227, 19.77], [6.884, 2.553, 18.079], [5.322, 3.716, 18.013], [0.236, 5.466, 21.666], [0.911, 0.403, 12.885], [1.856, 3.833, 19.468], [6.813, 8.031, 18.658], [0.236, 1.967, 21.668], [5.209, 9.146, 19.382], [6.662, 5.228, 18.407], [1.546, 6.526, 18.492], [0.568, 7.216, 23.478], [1.713, 8.965, 23.052], [9.624, 3.716, 21.954], [3.911, 7.728, 15.337], [8.258, 7.219, 23.428], [8.258, 0.217, 23.426], [7.826, 3.211, 14.117], [8.475, 9.012, 19.221], [4.376, 0.22, 21.95], [0.168, 0.315, 11.079], [5.487, 8.969, 21.662], [4.122, 0.362, 19.813], [8.208, 5.47, 21.468], [9.261, 7.175, 19.796], [6.303, 0.885, 15.267], [2.62, 1.982, 12.451], [10.285, 5.92, 11.666], [0.39, 9.411, 14.412], [2.184, 6.092, 10.92], [9.465, 2.166, 17.552], [8.764, 8.033, 12.275], [1.555, 10.178, 16.066], [6.253, 8.766, 15.726], [4.356, 3.676, 19.806], [5.528, 7.096, 16.926], [0.234, 6.914, 16.926], [5.467, 3.86, 15.91], [9.308, 3.909, 12.787], [4.182, 10.092, 15.642], [9.254, 3.65, 19.794], [5.758, 2.51, 13.754], [7.975, 3.923, 16.214], [8.84, 10.144, 10.68], [4.41, 3.074, 11.426]]}, "notes_on_the_results": {"known_limit": "Where our DFT code holds a lanthanide's 4f shell in the core, it uses pslibrary's PAW files with an added f projector. That projector was set by agreement with VASP, so a repeat in VASP isn't wholly independent. "}, "run_times": ["melt and quench of 2 cells with the learned potential PET-MAD, 64 runs (164 atoms): 3,172 to 6,674 s each on 4 vCPUs (AMD EPYC, Intel Xeon).", "r²SCAN relaxation in our DFT code, 128 runs (164 atoms): 151 to 1,107 s each on 16 vCPUs (AMD EPYC, Intel Xeon).", "HSE06 single point in our DFT code, 4 runs (164 atoms): 592 to 872 s each on 16 vCPUs (AMD EPYC, Intel Xeon)."]}